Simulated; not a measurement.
{"formula": "LiPt2CdH", "space_group": "P4/mmm", "property": "orbital make-up of the electronic states", "method": {"name": "r²SCAN, with Löwdin's projections of the states", "program": "our DFT code", "known_error": "In our tests on 61 crystals, our DFT code and VASP agreed within 0.05 eV on a centre and 1 point on a share nine times in ten, but another choice of orbitals often changes a share by 10 to 60% of itself, and typically moves a centre by 0.1 eV, or by 0.3 for an early metal's d and 0.7 for a metal's p."}, "notes": ["Our DFT code projects the states on free atoms' orbitals, made orthogonal by Löwdin's method, and our own script averages over energy, so counts and shares are approximate.", "A shell's centre is the mean energy of the middle 80% of its filled states, over all its element's atoms, and its marks are the means around their 10% and 90% points. Its count includes its share of the bonds, so a formally empty shell has one too.", "In our tests against measurement (in arXiv:1505.05245 and arXiv:2007.11150), r²SCAN put the d states of Zn and Cd 1.6 to 3.2 eV too high.", "Energies are from the Fermi level, and states are counted down to −12 eV, or −17 for Cd 4d. A shell may have gaps between its marks, so its centre is a mean and needn't be a level. Weight in a distant band can pull a mark far out, and the centre too.", "Densities of states are of both spins, and are converged to about 5%, except beside narrow peaks and in dips. Those at the Fermi level are averaged over about 0.1 eV, so beside a steep edge they take in its tail.", "These states are calculated without spin–orbit coupling, which would split Pt 5d."], "caution": "Some of these results are doubtful; see the notes after them.", "structure": {"cell": {"a": 3.977, "c": 4.048}, "sites": [["Li", "1a", 0, 0, 0], ["Pt", "2e", 0, 0.5, 0.5], ["Cd", "1c", 0.5, 0.5, 0], ["H", "1b", 0, 0, 0.5]], "relaxed_in": "r²SCAN", "starting_structure": "a calculated one from the Open Quantum Materials Database"}, "values": {"filled_shells": {"Pt 5d": {"electrons_per_atom": 9.2, "centre_eV": -3.15, "lower_mark_eV": -5.5, "upper_mark_eV": -1.5}, "Cd 4d": {"electrons_per_atom": 10.0, "centre_eV": -8.97, "lower_mark_eV": -9.2, "upper_mark_eV": -8.3}, "H 1s": {"electrons_per_atom": 1.1, "centre_eV": -7.73, "lower_mark_eV": -9.7, "upper_mark_eV": -3.0}}, "states_at_the_fermi_level_per_eV_per_atom": 0.2, "mean_states_per_eV_per_atom_in_ranges_from_the_fermi_level": {"−1.5 to 0 eV": 0.31, "−0.3 to 0 eV": 0.21, "0 to 0.3 eV": 0.2, "0 to 1.5 eV": 0.18}, "shares_at_the_fermi_level_percent": {"Pt 5d": 43, "H 1s": 5, "Cd 4d": 1, "the rest": 52}, "states_at_the_fermi_level_per_eV_per_atom_of_its_element": {"Pt 5d": 0.21, "Cd 4d": 0.009, "H 1s": 0.049}}, "ground_state": {"method": "r²SCAN", "program": "our DFT code", "energy_above_hull_meV_per_atom": 21, "magnetic_order": "none"}, "notes_on_the_results": {"notes": ["Within 1.5 eV of the Fermi level the density of states, per eV and atom and averaged over about 0.1 eV, is highest (0.90) at the lower end of that range. Within 1.5 eV of the Fermi level it is lowest (0.16) at +0.85 eV.", "The rest of the states lies in shells that aren't named, such as most elements' outer s, or in no orbital, as between the atoms. At the Fermi level it is so large that the named shells are a poor description. Most metals' empty p shells aren't projected on, so their neighbours' counts and shares take in part of that weight."]}, "run_times": {"this_property": ["Our DFT code, r²SCAN single point with density of states (5 atoms, 9×9×9 k-mesh, 4,624-point k-mesh for the density of states): 30 s on 4 vCPUs (Intel Xeon)."]}}